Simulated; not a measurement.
{"property": "XPS core-level shifts at a defect", "host": "hafnon, HfSiO₄", "formula": "HfSiO4", "space_group": "I4_1/amd", "defect": "Si on a site of Hf next to a vacancy of O", "symbol": "Si_Hf–v_O(+2)", "charge": 2, "series": ["Core-level shifts of the host's atoms around native defects in hafnon, HfSiO₄"], "method": "Every value is calculated by DFT, and not measured, in the plane-wave PAW program VASP 6.6.1. The cell has 180 sites, on a lattice from r²SCAN in our DFT code, with one mean-value k-point, a cutoff of 410 eV and the PAW files Hf_sv_GW, O and Si_GW. The start is the lowest state of this charge in an earlier search of many sites, shapes and spins, in r²SCAN and HSE06. Its relaxation is in the meta-GGA r²SCAN, as a closed shell. That state's bonds, charges and core levels are used to choose at most three atoms, within 5.5 Å of the defect. On that structure, r²SCAN, the screened hybrid HSE06 and the GGA PBEsol give each one's binding energy as the difference of two total energies (ΔSCF), without and with a whole core hole. Its electron leaves the cell, the valence electrons relax, and the atoms and the other core electrons are held. The hole has no spin, and there is no spin–orbit coupling. Such an energy holds a constant of the PAW file, so only its shift is given, from a reference in the same supercell. Our own code aligns each cell with the perfect one by its far atoms' core levels, and takes out the potential of a charged defect's images, as Kumagai and Oba's point charges (Phys. Rev. B 89, 195205) in the crystal's calculated static permittivity. Bader charges are from critic2, with the smooth valence density summed in the whole density's basins, so they can differ from all-electron ones. The warm-ups start from neutral atoms' density, which in a charged cell draws a harmless warning from VASP's mixer (BRMIX).", "definitions": "A positive shift is to a higher binding energy. It's that between two peaks of one sample, with one Fermi level, in the limit of few defects. A defect that moves the Fermi level also moves all the peaks together, which isn't counted. A charged defect's own potential is counted, with no screening by free carriers or by a nearby defect of the other sign. The initial-state part is from the Kohn–Sham core level in the ground state, and the screening part is the rest, which is negative where the electrons screen the hole better than at the reference. The final state is the one that an SCF with a closed shell reached, and there are no satellites, widths or intensities. Few atoms lie beside a dilute defect, so a shift doesn't show that its peak could be seen. A small v is a vacancy.", "lab_check": "This method missed its lab check, whose mark was a mean miss of 25%. On 36 shifts of a host's atom with one or two known bonds changed, r²SCAN's mean miss was 0.63 eV, or 56% of the measured shifts' mean size (59% in HSE06 and 52% in PBEsol). Of the 34 that were measured at 0.3 eV or more, it gave 33 the right sign and 1 almost no shift, but it gave the smaller shift of Si–H in silicon the wrong sign. All are lines of O, C, Si, Ge or As, so no metal's line was checked, and none was measured at a lone defect in a bulk crystal. They are of the same bond at a surface, at an interface or in a film, where its strain, screening and charge differ. Our shift was too large in 13 of the 14 where our defect was charged (mostly O–H), and too small in 15 of the 22 where it was neutral. On 6 shifts between two forms of a guest, mostly in heavily doped or implanted samples, r²SCAN's mean miss was 2.55 eV (89%), with every sign right. Most of that miss is from two shifts in SiO₂ between forms of opposite charge, which it made about 2.5 times too large.", "known_error": "In our tests in r²SCAN, a cell about twice as large moved 35 shifts at 16 charged defects by a mean 0.02 eV (1.5% of their mean size) and at most 0.08, and 12 shifts at 6 neutral ones by a mean 0.04 eV (6%) and at most 0.15, at a deep defect in silicon. A cutoff of 600 eV with harder PAW files for the light elements moved 20 shifts by a mean 0.01 eV (0.7%). Like atoms' core levels in the perfect cells differ by up to 0.04 eV, and mostly by under 0.01, so a shift of under 0.1 eV means little. Searching 61 defects again, with three times the random moves, found a lower state at 7 of their 183 stable charges (4%).", "notes": ["In our tests on a few gas molecules, the frozen core of this PAW file for Si made Si 2p shifts about 10% larger than all-electron ΔSCF's in PySCF with bonds to F or Cl, and about 20% with bonds to O.", "In our tests on a few gas molecules, this PAW file for Hf, with its frozen core, made Hf 4f shifts from the HfO₂ molecule's line about 0.3 eV (19%) larger than all-electron ΔSCF's in PySCF."], "lines": [{"line": "Si 2p", "atom": "Si1", "which": "part of the defect itself, on no site of Si's own or sharing one", "neighbours_in_r²SCAN": "6 O at 1.82 to 1.89 Å and 1 Si at 2.66 Å", "Bader_charge_in_r²SCAN_e": 3.23, "against": "the line of Si in the perfect crystal", "shift_eV": {"r²SCAN": 2.76, "HSE06": 2.8, "PBEsol": 2.61}, "agreement_between_methods": "The three methods agree on the sign. They span 0.19 eV, or 7% of their mean size.", "parts_in_r²SCAN_eV": {"initial_state": 3.04, "screening": -0.28}, "alignment_and_images_included_in_r²SCAN_eV": 0.38, "reference_sites_in_r²SCAN": [{"neighbours": "4 O at 1.62 Å", "Bader_charge_e": 3.19}]}, {"line": "O 1s", "atom": "O18", "which": "the O whose bonds the defect changes most, or one of several such, which is on or near a site of its own, 4.3 Å from the nearest part of the defect", "neighbours_in_r²SCAN": "2 Si at 1.66 to 1.76 Å and 1 Hf at 2.32 Å", "Bader_charge_in_r²SCAN_e": -1.61, "against": "the line of O in the perfect crystal", "shift_eV": {"r²SCAN": 1.6, "HSE06": 1.59, "PBEsol": 1.49}, "agreement_between_methods": "The three methods agree on the sign. They span 0.11 eV, or 7% of their mean size.", "parts_in_r²SCAN_eV": {"initial_state": 1.41, "screening": 0.19}, "alignment_and_images_included_in_r²SCAN_eV": 0.32, "reference_sites_in_r²SCAN": [{"neighbours": "1 Si at 1.62 Å and 2 Hf at 2.12 to 2.26 Å", "Bader_charge_e": -1.48}]}, {"line": "Hf 4f", "atom": "Hf8", "which": "the Hf whose bonds the defect changes most, or one of several such, which is on or near a site of its own, 2.2 Å from the nearest part of the defect", "neighbours_in_r²SCAN": "7 O at 2.01 to 2.43 Å", "Bader_charge_in_r²SCAN_e": 2.71, "against": "the line of Hf in the perfect crystal", "shift_eV": {"r²SCAN": 0.91, "HSE06": 0.94, "PBEsol": 0.9}, "agreement_between_methods": "The three methods agree on the sign. They span 0.04 eV, or 4% of their mean size.", "parts_in_r²SCAN_eV": {"initial_state": 0.9, "screening": 0.01}, "alignment_and_images_included_in_r²SCAN_eV": 0.36, "reference_sites_in_r²SCAN": [{"neighbours": "8 O at 2.12 to 2.26 Å", "Bader_charge_e": 2.74}]}], "structure_in_r²SCAN": {"shape": "One Si lies 0.37 Å from an 8-fold site of Hf, with 6 O at 1.82 to 1.89 Å and 1 Si at 2.66 Å. A 3-fold site of O is empty, 2.59 Å from the Si. Of the host's other atoms, these have drawn together: Si–O from 3.30 to 1.76 Å. Of the host's other atoms, these have drawn apart: O–Hf from 2.26 to 3.03 Å.", "largest_force_eV_per_Å": 0.03, "triplet_above_the_closed_shell_at_this_structure_and_k_point_eV": 5.43, "nearest_and_most_shifted_atoms": {"columns": "atom, x, y and z (Å from the defect's middle), Bader charge (e), and initial-state shift (eV; Hf 4f, O 1s and Si 2p) from its own site in the perfect crystal, or for one of the defect's own atoms from its reference", "rows": ["Si1 0.002 -0.611 1.141 +3.23 +3.04", "O2 -1.569 -0.559 0.219 -1.59 +0.70", "O3 1.575 -0.555 0.224 -1.59 +0.71", "O4 0.001 -2.441 1.207 -1.57 +0.76", "O5 -0.001 1.272 1.124 -1.57 +0.90", "O6 -1.159 -0.583 2.632 -1.55 +0.99", "O7 1.161 -0.577 2.633 -1.55 +0.99", "Hf8 -0.004 2.816 -0.749 +2.71 +0.90", "Si9 -0.003 -1.386 -2.824 +3.17 +0.41", "Si10 0.000 -0.592 3.797 +3.18 +0.71", "O11 0.000 -2.057 -1.423 -1.48 -0.05", "O12 1.214 -0.479 -3.351 -1.47 +0.26", "O13 -1.219 -0.481 -3.356 -1.47 +0.27", "O14 -1.195 2.648 -2.612 -1.48 +0.65", "O15 1.192 2.652 -2.608 -1.48 +0.67", "O16 -2.050 2.641 -0.318 -1.48 +0.52", "O17 -0.009 4.786 -1.129 -1.44 +0.94", "O18 -0.002 -2.482 -4.194 -1.61 +1.41"]}, "primitive_cell_Å": ["3.2906 3.2906 2.9854", "-3.2906 -3.2906 2.9854", "3.2906 -3.2906 -2.9854"], "supercell_matrix": [[3, 1, 1], [-1, 0, 2], [-2, -3, -2]], "nearest_image_Å": 13.7}, "run_times": ["r²SCAN relaxation in VASP, with core levels and a triplet's single point (179 atoms): 1,327 s on 16 vCPUs (AMD EPYC).", "r²SCAN relaxation of the perfect cell in VASP, with core levels (180 atoms): 632 s on 16 vCPUs (AMD EPYC).", "r²SCAN single point in VASP, and its Bader charges in critic2, 2 runs (179 to 180 atoms): 313 to 389 s each on 16 vCPUs (AMD EPYC, Intel Xeon).", "r²SCAN single points without a core hole and with each, in VASP, from a semilocal warm-up, 4 runs (179 to 180 atoms): 908 to 1,219 s each on 16 vCPUs (AMD EPYC).", "HSE06 single point without a core hole, in VASP, from a semilocal warm-up, 2 runs (179 to 180 atoms): 1,701 to 2,858 s each on 16 vCPUs (AMD EPYC).", "HSE06 single point with a core hole, in VASP, from a semilocal warm-up, 6 runs (179 to 180 atoms): 2,060 to 3,360 s each on 16 vCPUs (AMD EPYC, Intel Xeon).", "PBEsol single points without a core hole and with each, in VASP, from a semilocal warm-up, 4 runs (179 to 180 atoms): 298 to 789 s each on 16 vCPUs (AMD EPYC).", "PBEsol single point without a core hole, in VASP, from a semilocal warm-up (180 atoms): 259 s on 16 vCPUs (AMD EPYC)."]}